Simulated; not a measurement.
{"formula": "Cr3B4", "space_group": "Immm", "property": "magnetic moments under pressure", "method": {"name": "r²SCAN, from cells of slightly less and more volume with the shape and atoms relaxed, at 0 K", "program": "dft", "known_error": "In our tests of r²SCAN on three strongly magnetic metals, the net moment's fall with pressure was within 12% of the measured one in two of them, but three times too small in YFe₂, and in 29 crystals whose d ln m/d ln V was 1 or more, another meta-GGA found no magnetic order in half, and typically differed by a factor of two in the rest."}, "notes": ["r²SCAN can give V, Cr or Mn moments that are too large, or that the real metal lacks, and may then make it far too soft. In one test, on ten metals in which a third or more of the atoms were of those elements and had at least 1 μB, three bulk moduli were 24 to 43% below the measured ones, and the rest within 18%.", "The remaining notes are on the crystal's structure and ground state.", "r²SCAN puts the magnetic metals Cr, Fe and Co too low in energy beside many of their compounds, so one that has been made can seem unstable, most of all where that element is among its competing phases.", "r²SCAN can give a metal moments that are too large, or that the real one lacks, and can choose the wrong order."], "caution": "The crystal's structure or ground state is in some doubt; see the notes after the results.", "structure": {"cell": {"a": 2.913, "b": 3.066, "c": 12.849}, "sites": [["Cr", "2a", 0, 0, 0], ["Cr", "4j", 0.5, 0, 0.1853], ["B", "4i", 0, 0, 0.4337], ["B", "4j", 0.5, 0, 0.3592]], "relaxed_in": "r²SCAN", "starting_structure": "a measured one from the Crystallography Open Database"}, "values": {"log_moment_slope_with_log_volume": 3.23, "hydrostatic_bulk_modulus_GPa": 214}, "ground_state": {"method": "r²SCAN", "program": "dft", "energy_above_hull_meV_per_atom": 11, "magnetic_order": "antiferromagnetic"}, "notes_on_the_results": {"notes": ["With 2% less and more volume (steps of 0.02 in ln V), and the shape and atoms relaxed, in the same magnetic order, the pressure changes by +4.28 and −4.27 GPa, which is a bulk modulus of 214 GPa. Each 1% of volume changes a by 0.23%, b by 0.52% and c by 0.25%.", "The integral of the spin density's size, which is 0.76 μB per atom, changes by −7.04% when squeezed and by +5.89% when stretched, so d ln m/d ln V is 3.23.", "The remaining notes are on the crystal's structure and ground state.", "In its magnetic order, a distortion strains the crystal by up to 0.5%, which is averaged out in the structure that is given."]}, "run_times": {"this_property": ["r²SCAN relaxation in a fixed cell, 9 runs (14 atoms, 756 k-points, spin-polarised): from 67 s (3 steps) to 4.6 min (5 steps) on 16 vCPUs, summing to 22 min."]}}